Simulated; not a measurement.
{"formula": "NbRhGe", "space_group": "Pnma", "property": "orbital make-up of the electronic states", "method": {"name": "r²SCAN, with Löwdin's projections of the states", "program": "our DFT code", "known_error": "In our tests on 61 crystals, our DFT code and VASP agreed within 0.05 eV on a centre and 1 point on a share nine times in ten, but another choice of orbitals often changes a share by 10 to 60% of itself, and typically moves a centre by 0.1 eV, or by 0.3 for an early metal's d and 0.7 for a metal's p."}, "notes": ["Our DFT code projects the states on free atoms' orbitals, made orthogonal by Löwdin's method, and our own script averages over energy, so counts and shares are approximate.", "A shell's centre is the mean energy of the middle 80% of its filled states, over all its element's atoms, and its marks are the means around their 10% and 90% points. Its count includes its share of the bonds, so a formally empty shell has one too.", "Energies are from the Fermi level, and states are counted down to −12 eV, or −17 for Nb 4d, Ge 4s and Ge 4p. A shell may have gaps between its marks, so its centre is a mean and needn't be a level. Weight in a distant band can pull a mark far out, and the centre too.", "Densities of states are of both spins, and are converged to about 5%, except beside narrow peaks and in dips. Those at the Fermi level are averaged over about 0.1 eV, so beside a steep edge they take in its tail.", "The rest of the states lies in shells that aren't named, such as most elements' outer s, or in no orbital, as between the atoms. Most metals' empty p shells aren't projected on, so their neighbours' counts and shares take in part of that weight."], "values": {"filled_shells": {"Nb 4d": {"electrons_per_atom": 4.2, "centre_eV": -2.52, "lower_mark_eV": -6.3, "upper_mark_eV": -0.5}, "Rh 4d": {"electrons_per_atom": 8.3, "centre_eV": -3.12, "lower_mark_eV": -5.3, "upper_mark_eV": -1.1}, "Ge 4s": {"electrons_per_atom": 1.3, "centre_eV": -9.89, "lower_mark_eV": -10.7, "upper_mark_eV": -6.0}, "Ge 4p": {"electrons_per_atom": 2.9, "centre_eV": -4.01, "lower_mark_eV": -5.9, "upper_mark_eV": -1.3}}, "states_at_the_fermi_level_per_eV_per_atom": 0.2, "mean_states_per_eV_per_atom_in_ranges_from_the_fermi_level": {"−1.5 to 0 eV": 0.71, "−0.3 to 0 eV": 0.42, "0 to 0.3 eV": 0.23, "0 to 1.5 eV": 0.64}, "shares_at_the_fermi_level_percent": {"Nb 4d": 51, "Rh 4d": 39, "Ge 4p": 7, "the rest": 3}, "states_at_the_fermi_level_per_eV_per_atom_of_its_element": {"Nb 4d": 0.3, "Rh 4d": 0.23, "Ge 4s": 0.003, "Ge 4p": 0.043}}, "structure": {"cell": {"a": 6.471, "b": 3.838, "c": 7.434}, "sites": [["Nb", "4c", 0.0275, 0.25, 0.1784], ["Rh", "4c", 0.1431, 0.25, 0.562], ["Ge", "4c", 0.261, 0.25, 0.8761]], "relaxed_in": "r²SCAN", "starting_structure": "a calculated one from the Materials Project"}, "ground_state": {"method": "r²SCAN", "program": "our DFT code", "energy_above_hull_meV_per_atom": 0, "magnetic_order": "none"}, "notes_on_the_results": {"notes": ["Within 1.5 eV of the Fermi level the density of states, per eV and atom and averaged over about 0.1 eV, is highest (0.93) at +1.35 eV. Within 1.5 eV of the Fermi level it is lowest (0.16) at +0.05 eV."]}, "run_times": {"this_property": ["Our DFT code, r²SCAN single point with density of states (12 atoms, 270 k-points, 1,530-point k-mesh for the density of states): 39 s on 16 vCPUs (Intel Xeon)."]}}